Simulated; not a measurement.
{"material": "amorphous Zr₅₃La₄₇ oxide", "nominal_atomic_percent": {"La": 17.0, "O": 63.83, "Zr": 19.17}, "how_its_cells_were_made": "The learned potential PET-MAD-S 1.6 cooled 6 melts of about 100 atoms (starting temperature 4100 to 4300 K) at 89 to 270 K/ps, with its pressure corrected to DFT's, to 45% of their starting temperature, and then to 300 K in a few ps. VASP, in r²SCAN+rVV10 without spin, then relaxed each glass's atoms and volume at 0 K. Springs kept the hot anions from pairing. So fast a quench leaves more disorder than a real glass has, and the composition may really crystallise or unmix.", "cell": "Number 2 of 6. One cell's values scatter about the glass's.", "atoms_in_the_cell": {"La": 18, "O": 65, "Zr": 19}, "structure": {"method": "A learned potential's quench, last relaxed in r²SCAN+rVV10 by our DFT code.", "cubic_cell_side_angstrom": 11.529, "positions_angstrom": {"La": [[8.68, 4.85, 7.0], [8.0, 8.3, 9.33], [11.11, 7.74, 7.57], [2.12, 5.24, 7.89], [3.36, 4.41, 0.25], [0.4, 2.37, 6.97], [10.8, 5.07, 0.68], [9.34, 8.51, 1.25], [11.22, 10.6, 5.23], [2.19, 8.84, 2.03], [5.32, 2.89, 5.96], [6.6, 11.04, 10.92], [0.1, 5.69, 4.21], [5.69, 8.52, 2.08], [8.33, 0.66, 7.13], [4.25, 7.73, 9.83], [6.66, 2.6, 1.48], [9.44, 2.66, 4.05]], "O": [[10.54, 8.47, 9.79], [11.09, 0.56, 11.26], [6.25, 8.5, 6.7], [11.45, 1.12, 3.14], [6.01, 8.71, 11.12], [9.9, 6.53, 2.54], [2.9, 1.41, 3.47], [9.51, 4.95, 4.79], [1.48, 1.07, 8.81], [10.99, 4.54, 7.48], [3.92, 0.36, 7.95], [7.81, 1.5, 11.23], [8.77, 7.28, 7.42], [5.39, 2.62, 8.49], [1.9, 11.27, 1.41], [6.79, 10.72, 8.43], [7.13, 6.64, 1.75], [7.67, 2.73, 6.08], [5.37, 0.54, 1.05], [3.61, 9.75, 6.01], [10.2, 8.34, 5.34], [4.08, 10.28, 2.92], [4.33, 2.97, 1.71], [5.84, 4.26, 11.26], [1.62, 2.52, 1.03], [1.14, 6.61, 6.14], [7.39, 10.08, 1.58], [2.0, 3.55, 9.75], [0.82, 6.75, 0.51], [4.52, 7.52, 4.3], [1.54, 7.13, 9.14], [8.99, 6.81, 11.17], [11.02, 3.81, 2.58], [7.38, 6.5, 5.24], [4.75, 4.91, 4.78], [1.18, 9.22, 6.77], [0.94, 10.12, 9.45], [7.96, 3.85, 9.11], [3.89, 9.53, 8.52], [7.74, 8.54, 3.63], [10.96, 3.26, 10.67], [1.66, 0.26, 6.14], [9.95, 10.23, 7.71], [7.59, 4.1, 3.06], [9.96, 10.46, 2.85], [7.87, 1.19, 3.1], [5.13, 0.29, 5.58], [2.16, 4.6, 2.78], [9.75, 1.2, 8.94], [4.03, 5.28, 9.49], [3.29, 1.56, 10.86], [1.7, 9.8, 4.16], [2.05, 7.11, 3.72], [2.79, 8.69, 11.31], [6.64, 6.38, 9.73], [8.18, 10.51, 5.38], [3.67, 6.98, 6.92], [10.24, 1.2, 5.85], [8.58, 4.09, 0.33], [4.16, 6.46, 1.55], [0.03, 9.38, 0.95], [0.72, 3.43, 4.93], [8.84, 10.14, 10.68], [6.02, 5.04, 7.18], [2.99, 3.12, 7.14]], "Zr": [[8.23, 8.44, 5.65], [0.9, 8.22, 10.66], [3.53, 1.09, 1.38], [10.46, 10.71, 9.59], [2.18, 10.69, 7.9], [9.06, 2.65, 10.27], [8.18, 5.9, 3.46], [11.47, 11.37, 1.55], [5.41, 6.63, 5.96], [2.45, 8.09, 5.55], [8.06, 10.78, 3.33], [3.64, 5.81, 3.34], [1.26, 2.73, 3.14], [1.04, 2.0, 10.69], [5.23, 10.36, 7.15], [5.87, 4.48, 9.14], [3.46, 2.07, 8.82], [7.38, 5.69, 0.02], [3.32, 11.2, 4.55]]}}, "density": {"method": "The volume that VASP's r²SCAN+rVV10 gave after the learned potential's quench.", "known_error": "It was 4% from the measured density (root mean square) in 45 oxide glasses and dense films.", "g_per_cm3": 5.71}, "thermal_conductivity": {"method": "Calculated by the harmonic theory of Allen and Feldman, in r²SCAN+rVV10 without spin, by our plane-wave PAW DFT code. That relaxed the cell's atoms again at its volume, to 0.003 eV/Å, and found its force constants by perturbation theory, at 500 eV and Γ. They were interpolated to 4×4×4 wavevectors, with the long-ranged forces of the Born charges. A mode's diffusivity sums its couplings to the others by the heat flux, and we gave that sum's delta function a Gaussian's standard deviation of 0.92 meV, which is four spacings of the lower half of the modes. The modes have Bose–Einstein statistics, and the structure is frozen at every temperature. Anharmonicity, the long free paths of sound waves, any electrons' heat and a film's interfaces are left out.", "known_error": "It usually reads low, and it failed its check on films. For about 55 bulk oxide glasses at room temperature, it gave a median 0.8 of the measured value, and 0.65 to 1.1 for eight in ten. About a quarter of those were measured as diffusivities, which we multiplied by our own heat capacities. For 19 oxide and nitride films the median was 0.8 too, but that range was 0.5 to 1.6, and it predicted the changes between one laboratory's films no better than assuming none. In–Zn and In–Ga–Zn oxides read 0.45 to 0.75, and no oxide of Hf or Zr could be checked. Other temperatures are nearly unchecked, and the cold values can be much lower still, as Si₃N₄'s was at 100 K.", "at_300_k_w_per_m_k": 0.776, "along_x_y_and_z_at_300_k_w_per_m_k": [0.786, 0.8, 0.741], "by_temperature_w_per_m_k": {"100 K": 0.423, "150 K": 0.567, "200 K": 0.665, "250 K": 0.731, "300 K": 0.776, "400 K": 0.829, "500 K": 0.858, "600 K": 0.875}}, "dielectric_response": {"method": "Perturbation theory in r²SCAN+rVV10 by our DFT code, on a shifted 2×2×2 mesh, with the ions' part from the harmonic modes at Γ. One soft mode can dominate that part in a cell.", "known_error": "These weren't themselves checked against measurements. In 356 oxide cells both constants were a median 2% above those of a method in VASP, whose static constant erred by about 25% against measured oxides. That one was 1.6 to 1.8 times too high for five of nine films with much La or Zr, and only 0.4 to 0.6 of the four highest measured constants, those of Nb₂O₅, SrTa₂O₆, LaLuO₃ and a bismuth borate.", "electronic_dielectric_constant": 4.31, "static_dielectric_constant": 25.5, "mean_born_charges_e": {"La": 4.19, "O": -2.6, "Zr": 4.91}}, "notes_on_the_results": {"remarks": ["1 of the 6 melts showed Bragg peaks at first, and ended amorphous only when cooled again, faster."]}, "run_times": ["r²SCAN+rVV10 relaxation, perturbation theory with a field and Allen–Feldman sums in our DFT code (102 atoms): 713 s on 16 vCPUs (AMD EPYC)."]}